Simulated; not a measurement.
{"formula": "Mg5NiPt6", "space_group": "Immm", "property": "orbital make-up of the electronic states", "method": {"name": "r²SCAN, with Löwdin's projections of the states", "program": "our DFT code", "known_error": "In our tests on 61 crystals, our DFT code and VASP agreed within 0.05 eV on a centre and 1 point on a share nine times in ten, but another choice of orbitals often changes a share by 10 to 60% of itself, and typically moves a centre by 0.1 eV, or by 0.3 for an early metal's d and 0.7 for a metal's p."}, "notes": ["Our DFT code projects the states on free atoms' orbitals, made orthogonal by Löwdin's method, and our own script averages over energy, so counts and shares are approximate.", "A shell's centre is the mean energy of the middle 80% of its filled states, over all its element's atoms, and its marks are the means around their 10% and 90% points. Its count includes its share of the bonds, so a formally empty shell has one too.", "Energies are from the Fermi level, and states are counted down to −12 eV. A shell may have gaps between its marks, so its centre is a mean and needn't be a level. Weight in a distant band can pull a mark far out, and the centre too.", "Densities of states are of both spins, and are converged to about 5%, except beside narrow peaks and in dips. Those at the Fermi level are averaged over about 0.1 eV, so beside a steep edge they take in its tail.", "These states are calculated without spin–orbit coupling, which would split Pt 5d.", "The remaining notes are on the crystal's structure and ground state.", "A non-collinear magnetic order, of which none was calculated, may be lower.", "r²SCAN can give a metal moments that are too large, or that the real one lacks, and can choose the wrong order."], "caution": "Some of these results are doubtful; see the notes after them.", "values": {"filled_shells": {"Ni 3d": {"electrons_per_atom": 8.8, "centre_eV": -1.76, "lower_mark_eV": -4.0, "upper_mark_eV": -0.4}, "Pt 5d": {"electrons_per_atom": 9.3, "centre_eV": -3.23, "lower_mark_eV": -5.0, "upper_mark_eV": -1.5}}, "states_at_the_fermi_level_per_eV_per_atom": 0.34, "mean_states_per_eV_per_atom_in_ranges_from_the_fermi_level": {"−1.5 to 0 eV": 0.69, "−0.3 to 0 eV": 0.41, "0 to 0.3 eV": 0.32, "0 to 1.5 eV": 0.28}, "shares_at_the_fermi_level_percent": {"Pt 5d": 33, "Ni 3d": 27, "the rest": 40}, "states_at_the_fermi_level_per_eV_per_atom_of_its_element": {"Ni 3d": 1.11, "Pt 5d": 0.22}}, "structure": {"cell": {"a": 4.114, "b": 7.095, "c": 12.343}, "sites": [["Mg", "2a", 0, 0, 0], ["Mg", "4i", 0, 0, 0.3376], ["Mg", "4j", 0.5, 0, 0.1658], ["Ni", "2d", 0.5, 0, 0.5], ["Pt", "4h", 0, 0.2443, 0.5], ["Pt", "8l", 0, 0.2534, 0.1647]], "relaxed_in": "r²SCAN", "starting_structure": "a calculated one from the Alexandria database"}, "ground_state": {"method": "r²SCAN", "program": "our DFT code", "energy_above_hull_meV_per_atom": 22, "magnetic_order": "antiferromagnetic", "kind_of_order_is_decided_in_this_method": false}, "notes_on_the_results": {"notes": ["Within 1.5 eV of the Fermi level the density of states, per eV and atom and averaged over about 0.1 eV, is highest (1.19) at the lower end of that range. Within 1.5 eV of the Fermi level it is lowest (0.22) at +1.10 eV.", "The rest of the states lies in shells that aren't named, such as most elements' outer s, or in no orbital, as between the atoms. At the Fermi level it is so large that the named shells are a poor description. Most metals' empty p shells aren't projected on, so their neighbours' counts and shares take in part of that weight.", "The remaining notes are on the crystal's structure and ground state.", "The magnetic order is undecided, since the lowest states are too close to rank with confidence."]}, "run_times": {"this_property": ["Our DFT code, r²SCAN single point with density of states (24 atoms, 9×9×9 k-mesh, 17×17×17 k-mesh for the density of states, spin-polarised): 36 min on 16 vCPUs (AMD EPYC)."]}}